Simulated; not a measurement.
{"formula": "Hf3Ge2", "space_group": "P4/mbm", "property": "surface energy and work function", "of": {"face": "(1 1 0)", "termination": "half a plane of Hf2Ge2, with Ge at 1.32 Å beneath it as cut"}, "method": {"name": "r²SCAN on a slab", "program": "dft", "known_error": "In our r²SCAN tests, work functions were 0.2 eV too low on average and up to 0.7 (37 faces of 16 crystals), and five elements' mean surface energies within 21% of measurement; compounds' are untested."}, "notes": ["The surface stress is rough: in our test on one face of a metal, it went from 0.8 to 1.9 N/m with the mesh and the thickness.", "The cut leaves half of one plane on each side, and a face that ends in a whole plane can have very different values.", "The cut breaks 26.8 Hf–Ge (2.79 to 2.84 Å), 26.8 Hf–Hf (3.23 to 3.74 Å) and 5.4 Ge–Ge (2.63 Å) bonds per nm², for the two new faces together.", "The slab is bare and stoichiometric. A learned potential (PET-OMat) chose its cut and starting positions, from which r²SCAN relaxed it. A reconstruction may have been missed, and no other thickness was tried.", "The values leave out spin–orbit coupling."], "structure": {"cell": {"a": 7.115, "c": 3.703}, "sites": [["Hf", "2a", 0, 0, 0], ["Hf", "4h", 0.1698, 0.6698, 0.5], ["Ge", "4g", 0.3693, 0.8693, 0]], "relaxed_in": "r²SCAN", "starting_structure": "a calculated one from the Materials Project", "slab": {"atoms": 30, "thickness_A": 15.1, "surface_cell": {"a": 3.7, "b": 10.06, "gamma": 90.0}}}, "values": {"surface_energy_J_per_m2": 2.1, "work_function_eV": 4.26, "tensile_surface_stress_averaged_over_directions_N_per_m": 1.7, "outer_atoms_move_out_from_slab_middle_A": {"Ge": -0.03, "Hf": -0.26}}, "ground_state": {"method": "r²SCAN", "program": "dft", "energy_above_hull_meV_per_atom": 0, "magnetic_order": "none"}, "notes_on_the_results": {"notes": ["Another cut of this face gives 2.23 J/m², as the mean of its two sides."]}, "run_times": {"this_property": ["The learned potential PET-OMat, first guess at the structure, which DFT may not use (10 atoms): 11 s on 4 vCPUs (Intel Xeon).", "The learned potential PET-OMat, screening and relaxations of candidate slabs, 4 runs (at most 112 atoms): from 28 s (1 face) to 3.4 min (11 faces) on 16 vCPUs (AMD EPYC), summing to 5.2 min.", "r²SCAN relaxation in a fixed cell, 5 runs (cell with vacuum): from 4.5 min (30 atoms, 40 k-points, 4 steps) to 9.7 min (40 atoms, 30 k-points, 5 steps) on 16 vCPUs (AMD EPYC), summing to 36 min.", "r²SCAN single point, 9 runs: from 17 s (10 atoms, 1,152 k-points) to 4.5 min (40 atoms, 60 k-points, cell with vacuum) on 16 vCPUs (AMD EPYC), summing to 16 min.", "Together these used 15 vCPU-hours.", "These runs were for 5 cuts of its faces together."]}}